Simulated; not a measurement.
{"formula": "SrPbTe2", "space_group": "R-3m", "property": "band gap", "method": {"name": "HSE06, without phonons or spin–orbit coupling, but for the values that name the coupling", "program": "dft", "known_error": "In our tests on 56 compounds of Tl, Pb or Bi, HSE06 without spin–orbit coupling missed the measured gap by 0.5 eV on average, and was usually too wide."}, "notes": ["The change that spin–orbit coupling makes to the gap is from HSE06 made self-consistent with it.", "In our tests on 16 gaps under 4 eV, HSE06 with the coupling was 0.2 eV narrower than measured on average, and it can be 1 eV narrower in an ionic crystal.", "Coordinates of k are in the reciprocal axes of the conventional cell."], "structure": {"cell": {"a": 4.656, "c": 22.913}, "sites": [["Sr", "3a", 0, 0, 0], ["Pb", "3b", 0, 0, 0.5], ["Te", "6c", 0, 0, 0.2483]], "relaxed_in": "r²SCAN+rVV10", "starting_structure": "a calculated one from the Alexandria database"}, "values": {"band_gap_eV": 2.14, "gap_type": "direct", "valence_top_at": "zone-boundary point k = (0, 0, 1.5)", "conduction_bottom_at": "zone-boundary point k = (0, 0, 1.5)", "least_direct_gap_eV": 2.14, "band_gap_with_spin_orbit_eV": 1.32, "least_direct_gap_with_spin_orbit_eV": 1.32}, "ground_state": {"method": "r²SCAN+rVV10", "program": "dft", "energy_above_hull_meV_per_atom": 27, "band_gap_eV": 1.94, "band_gap_with_spin_orbit_eV": 1.13, "magnetic_order": "none"}, "notes_on_the_results": {"notes": ["The remaining notes are on the crystal's structure and ground state.", "Another structure of this formula, one from OQMD in space group P4/mmm, lies 18 meV per atom below the crystal."]}, "run_times": {"this_property": ["HSE06 single point with band energies, 2 runs (4 atoms): 9 s (36 k-points, bands at 1 k-point) and 11 s (64 k-points, bands at 2 k-points) on 16 vCPUs (Intel Xeon).", "HSE06+SOC single point with band energies (4 atoms, 36 k-points, bands at 1 k-point): 16 s on 16 vCPUs (AMD EPYC).", "Together these used 9.6 vCPU-minutes."]}}